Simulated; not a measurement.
{"formula": "Tm2Si2O7", "space_group": "P-1", "property": "electric field gradients and quadrupole couplings", "method": {"name": "r²SCAN", "program": "our DFT code", "known_error": "In our tests on 74 crystals, 83 quadrupole couplings of various elements lay typically 10% from the measured ones, and within 25% four times in five, though small ones can be far off."}, "notes": ["The gradients are for atoms at rest. Vzz is the tensor's principal value of largest size. A coupling is the size of eQVzz/h, for the isotope's tabulated quadrupole moment Q (Stone, IAEA, INDC(NDS)-0833, 2021). A site's number counts its element's sites in the structure's order.", "Any hyperfine field from the 4f moments of Tm is left out.", "The remaining notes are on the crystal's structure and ground state.", "A real form can lie above another if it is made at high pressure or temperature. DFT can also misrank two forms, as r²SCAN puts rutile above anatase, and hcp Co above bcc.", "Tm is calculated as trivalent, with its 4f electrons held in the core, so their moment and levels are left out. Its PAW file is pslibrary's, regenerated with an added f projector that was set by agreement with VASP.", "Tm's empty 4f level may really lie below the conduction band, and narrow the gap.", "The gap in r²SCAN is usually too narrow, unless a real 4f level lies inside it."], "caution": "Some of these results are doubtful; see the notes after them.", "structure": {"cell": {"a": 6.525, "b": 6.55, "c": 11.901, "alpha": 94.32, "beta": 91.5, "gamma": 92.24}, "sites": [["Tm", "2i", 0.0481, 0.327, 0.114], ["Tm", "2i", 0.1168, 0.0901, 0.3558], ["Tm", "2i", 0.3225, 0.827, 0.1113], ["Tm", "2i", 0.3705, 0.2113, 0.6344], ["Si", "2i", 0.1417, 0.6247, 0.377], ["Si", "2i", 0.1576, 0.1484, 0.8856], ["Si", "2i", 0.3785, 0.7217, 0.5941], ["Si", "2i", 0.4878, 0.6637, 0.8255], ["O", "2i", -0.0015, 0.6651, 0.0818], ["O", "2i", 0.0017, 0.9839, 0.8145], ["O", "2i", 0.0408, 0.2272, 0.5812], ["O", "2i", 0.0722, 0.4123, 0.3075], ["O", "2i", 0.2259, 0.9012, 0.6239], ["O", "2i", 0.2297, 0.0827, 0.0074], ["O", "2i", 0.2834, 0.5715, 0.4873], ["O", "2i", 0.2882, 0.7837, 0.3105], ["O", "2i", 0.2984, 0.705, 0.9068], ["O", "2i", 0.3539, 0.2095, 0.8154], ["O", "2i", 0.3509, 0.4884, 0.1238], ["O", "2i", 0.3848, 0.1362, 0.2139], ["O", "2i", 0.402, 0.5604, 0.6938], ["O", "2i", 0.4116, 0.1725, 0.4485]], "relaxed_in": "r²SCAN", "starting_structure": "a measured one from the Crystallography Open Database"}, "values": {"sites": {"Tm1": {"Vzz_1e21_V_per_m2": null}, "Tm2": {"Vzz_1e21_V_per_m2": null}, "Tm3": {"Vzz_1e21_V_per_m2": null}, "Tm4": {"Vzz_1e21_V_per_m2": null}, "Si1": {"Vzz_1e21_V_per_m2": -2.75, "asymmetry": 0.68}, "Si2": {"Vzz_1e21_V_per_m2": 2.45, "asymmetry": 0.23}, "Si3": {"Vzz_1e21_V_per_m2": 2.19, "asymmetry": 0.5}, "Si4": {"Vzz_1e21_V_per_m2": 4.98, "asymmetry": 0.31}, "O1": {"Vzz_1e21_V_per_m2": 3.11, "asymmetry": 0.39, "Vzz_axis": "towards a neighbouring Si", "isotope": "17O", "quadrupole_coupling_size_MHz": 1.92, "highest_NQR_line_MHz": 0.561}, "O2": {"Vzz_1e21_V_per_m2": 4.62, "asymmetry": 0.66, "Vzz_axis": "towards a neighbouring Si", "isotope": "17O", "quadrupole_coupling_size_MHz": 2.86, "highest_NQR_line_MHz": 0.8}, "O3": {"Vzz_1e21_V_per_m2": 3.83, "asymmetry": 0.3, "Vzz_axis": "towards a neighbouring Si", "isotope": "17O", "quadrupole_coupling_size_MHz": 2.37, "highest_NQR_line_MHz": 0.699}, "O4": {"Vzz_1e21_V_per_m2": 5.37, "asymmetry": 0.56, "Vzz_axis": "towards a neighbouring Si", "isotope": "17O", "quadrupole_coupling_size_MHz": 3.32, "highest_NQR_line_MHz": 0.945}, "O5": {"Vzz_1e21_V_per_m2": 4.22, "asymmetry": 0.48, "Vzz_axis": "towards a neighbouring Si", "isotope": "17O", "quadrupole_coupling_size_MHz": 2.61, "highest_NQR_line_MHz": 0.752}, "O6": {"Vzz_1e21_V_per_m2": 3.34, "asymmetry": 0.27, "Vzz_axis": "towards a neighbouring Si", "isotope": "17O", "quadrupole_coupling_size_MHz": 2.07, "highest_NQR_line_MHz": 0.611}, "O7": {"Vzz_1e21_V_per_m2": 7.68, "asymmetry": 0.19, "Vzz_axis": "at 27° to its shortest bond (to Si)", "isotope": "17O", "quadrupole_coupling_size_MHz": 4.75, "highest_NQR_line_MHz": 1.42}, "O8": {"Vzz_1e21_V_per_m2": 3.83, "asymmetry": 0.31, "Vzz_axis": "towards a neighbouring Si", "isotope": "17O", "quadrupole_coupling_size_MHz": 2.37, "highest_NQR_line_MHz": 0.699}, "O9": {"Vzz_1e21_V_per_m2": 5.37, "asymmetry": 0.91, "Vzz_axis": "towards a neighbouring Si", "isotope": "17O", "quadrupole_coupling_size_MHz": 3.32, "highest_NQR_line_MHz": 0.892}, "O10": {"Vzz_1e21_V_per_m2": 4.38, "asymmetry": 0.71, "Vzz_axis": "at 12° to its shortest bond (to Si)", "isotope": "17O", "quadrupole_coupling_size_MHz": 2.71, "highest_NQR_line_MHz": 0.753}, "O11": {"Vzz_1e21_V_per_m2": 5.07, "asymmetry": 0.3, "Vzz_axis": "towards a neighbouring Si", "isotope": "17O", "quadrupole_coupling_size_MHz": 3.14, "highest_NQR_line_MHz": 0.925}, "O12": {"Vzz_1e21_V_per_m2": 5.13, "asymmetry": 0.47, "Vzz_axis": "towards a neighbouring Si", "isotope": "17O", "quadrupole_coupling_size_MHz": 3.18, "highest_NQR_line_MHz": 0.916}, "O13": {"Vzz_1e21_V_per_m2": 6.5, "asymmetry": 0.98, "isotope": "17O", "quadrupole_coupling_size_MHz": 4.02, "highest_NQR_line_MHz": 1.07}, "O14": {"Vzz_1e21_V_per_m2": 5.14, "asymmetry": 0.28, "Vzz_axis": "towards a neighbouring Si", "isotope": "17O", "quadrupole_coupling_size_MHz": 3.18, "highest_NQR_line_MHz": 0.94}}}, "ground_state": {"method": "r²SCAN", "program": "our DFT code", "energy_above_hull_meV_per_atom": 22, "magnetic_order_without_4f_moments": "none"}, "notes_on_the_results": {"notes": ["In 10²¹ V/m², Vzz comes out as −14.0 (asymmetry 0.61) at Tm1, −23.8 (asymmetry 0.58) at Tm2, +31.4 (asymmetry 0.56) at Tm3 and −25.8 (asymmetry 0.78) at Tm4. That isn't given as a value, since the 4f electrons are frozen as a round shell, which leaves out their own gradient.", "By Löwdin's projections, O13's p orbital along the axis of Vzz holds 1.60 electrons, and the two across it 1.77 each on average; O7's p orbital along the axis of Vzz holds 1.60 electrons, and the two across it 1.79 each on average; O9's p orbital along the axis of Vzz holds 1.62 electrons, and the two across it 1.75 each on average. These counts move charge from anions to cations, so they compare only between sites with like neighbours, and to about 0.03 electron. In our tests an imbalance of under 0.2 electron followed the gradient poorly.", "Where the asymmetry is near 1, Vzz's sign and axis say little.", "The remaining notes are on the crystal's structure and ground state.", "The crystal lies 22 meV per atom above another structure of this formula, a measured one (COD 2239660) in space group C2/m."]}, "run_times": {"this_property": ["Our DFT code, r²SCAN single point with electric field gradients (44 atoms, 90 k-points): 33 s on 16 vCPUs (Intel Xeon).", "Our DFT code, r²SCAN single point (44 atoms, 90 k-points): 45 s on 16 vCPUs (Intel Xeon).", "Together these used 21 vCPU-minutes."]}}